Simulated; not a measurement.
{"fragment": "CHCCHCO", "formula": "C4H2O", "face": "Rh(100)", "about": "Part of a network of reactions for the thermal atomic layer deposition of Rh on itself. The slab was cut from the crystal at rev-vdW-DF2's lattice (a = 3.811 Å), and is 7.6 Å thick, with its lowest 60% of atoms held. In rev-vdW-DF2 its surface energy is 14% above that of the lowest face that was tried, (111). In rev-vdW-DF2's tests of this slab with Cl, CO and an adatom, a finer k-mesh than the energies' moved an energy of adsorption by up to 0.01 eV (0.6%), a wider cell (where the site was the same) by 0.007 eV (0.4%), and more held layers by 0.02 eV (1.1%), where the percentages are of those energies' mean size.", "method": "Plane-wave PAW DFT. rev-vdW-DF2 made the structures and vibrations, from starts that learned potentials proposed, and r²SCAN+rVV10, optB88-vdW and RPBE are single points on those structures. optB88-vdW is close kin to rev-vdW-DF2, so their agreement shows little, and RPBE has no dispersion, so it binds large fragments too weakly. A star marks what is adsorbed. Each fragment is alone in its cell on a clean face, where a film that grows is crowded and rough. Energies are electronic, with no zero-point energy unless they say so. The slab is Rh80, with its lowest 48 atoms held, in a cell of 1.16 nm² by 22.5 Å, with a dipole correction. Its k-mesh is 2×2 shifted for structures and 3×3 for energies, which are extrapolated from a Gaussian smearing of 0.2 eV. Each energy had a search for lower electronic states. rev-vdW-DF2's also tested for a magnet, and the other methods have spin only where it found one. Free molecules and solids were relaxed in rev-vdW-DF2 too, in cells and meshes of their own, and each method has one cutoff for them and the slab. Atoms count as bonded within 1.22 times the sum of their covalent radii plus 0.1 Å, and hollows of different stacking aren't told apart. Wavenumbers are with the slab held still, so by the reduced mass the stretch of a bond to one of its atoms is too low, by up to about half where that atom is much the lighter.", "search": "The learned potential PET-MAD relaxed 112 starts, which were made by docking it at random sites. It then tried 96 changes to the lowest. Another learned potential relaxed 144 more starts. DFT relaxed 5 of the proposed structures.", "known_errors": ["Against 9 binding energies of H, O and small molecules on Ru, Rh and Ir, derived from measurements, the mean absolute error was 0.33 eV (29% of the mean size) in rev-vdW-DF2, 0.49 (43%) in r²SCAN+rVV10, 0.33 (29%) in optB88-vdW and 0.29 (25%) in RPBE. In rev-vdW-DF2, all of them were too strong. RPBE's error is mostly that of NH₃ and two alkanes, which it binds too weakly or not at all. In rev-vdW-DF2, 7 differences between them of over 0.2 eV (0.61 on average) were 25% off, and 100% had the right sign. So rev-vdW-DF2 missed our pass mark (0.2 eV and 25%, with differences under 50% off and 85% right in sign). Trends between faces are barely tested. No measured case had a halogen, a precursor or a large ligand, or was on Mo or a compound.", "A random 75 early fragments were searched again, about three times as hard and from another seed. In rev-vdW-DF2 that found a state over 0.1 eV lower (3% of a mean formation energy) in 6 of them, by at most 0.8 eV. The larger ones among them had had about 50 to 65 starts on PET-MAD, where later ones have 112."], "first_starts_that_became_something_else_on_PET-MAD": {"CCCHCO* + H*": 3, "CHCCCO* + H*": 2, "cyclo[C(O)CHCCH]*": 1}, "adsorption_energy_eV": {"reaction": "CHCCHCO(g) → CHCCHCO*", "rev-vdW-DF2": -4.52, "r²SCAN+rVV10": -5.01, "optB88-vdW": -4.32, "RPBE": -3.11, "range": "1.90 eV, 45% of their mean size (0.69 eV without RPBE)", "signs": "agree"}, "formation_energy_eV": {"reaction": "4 CH4(g) + H2O(g) → CHCCHCO* + 8 H2(g)", "rev-vdW-DF2": 4.06, "r²SCAN+rVV10": 4.48, "optB88-vdW": 4.11, "RPBE": 5.7, "range": "1.64 eV, 36% of their mean size (0.42 eV without RPBE)", "signs": "agree"}, "desorption": {"about": "Whole, by detailed balance with an ideal gas, assuming that every collision sticks with no barrier, on 15 sites a nm². It may react sooner. The adsorbate's atoms vibrate harmonically on a rigid slab, with imaginary modes and those under 50 cm⁻¹ raised to that, which understates the entropy of what is loosely bound.", "°C": [200, 300, 400], "rev-vdW-DF2_zero_point_change_on_adsorbing_eV": 0.02, "free_energy_of_adsorption_at_10_Pa_eV": {"rev-vdW-DF2": [-3.06, -2.76, -2.45], "r²SCAN+rVV10": [-3.55, -3.25, -2.94], "optB88-vdW": [-2.86, -2.55, -2.25], "RPBE": [-1.65, -1.34, -1.04]}, "log10_rate_constant_per_s": {"rev-vdW-DF2": [-28.6, -20.3, -14.4], "r²SCAN+rVV10": [-33.9, -24.6, -18.1], "optB88-vdW": [-26.5, -18.5, -12.9], "RPBE": [-13.6, -7.9, -3.9], "range": [20.3, 16.7, 14.2], "range_without_RPBE": [7.4, 6.1, 5.2]}}, "in_rev-vdW-DF2": {"bonded": "C to 2 Rh (×3); C to 1 Rh", "bonds_to_the_slab_Å": {"C1–Rh(s)": [2.08, 2.09], "C3–Rh(s)": [1.99, 2.08], "C4–Rh(s)": [2.21], "C6–Rh(s)": [2.09, 2.34]}, "own_bonds_Å": {"C1–H2": 1.1, "C1–C3": 1.43, "C3–C4": 1.43, "C4–H5": 1.1, "C4–C6": 1.5, "C6–O7": 1.23}, "bader_charge_e": -0.6, "bader_charges_e": {"C1": -0.2, "H2": 0.08, "C3": -0.21, "C4": -0.06, "H5": 0.08, "C6": 0.74, "O7": -1.03}, "work_function_eV": {"clean": 5.37, "with_it": 5.31}, "d_band_centre_of_the_bonded_atoms_when_clean_eV": -1.69, "largest_move_of_a_slab_atom_Å": 0.16, "wavenumbers_cm-1": "73 153 179 235 326 346 411 432 468 510 573 687 807 943 985 1028 1187 1355 1552 2955 3007", "poses_and_their_eV_above_it_on_the_structures_mesh": [["C to 2 Rh (×3); C to 1 Rh", 0.0], ["C to 2 Rh (×3); C to 1 Rh; O to 1 Rh", 0.03], ["C to 2 Rh (×2); C to 1 Rh (×2)", 0.05], ["C to 2 Rh (×3); C to 1 Rh; O to 2 Rh", 0.21]], "structure_Å": "C1 0.00 0.00 1.50; H2 -0.01 -0.50 2.48; C3 0.07 1.42 1.39; C4 -0.54 2.58 1.97; H5 -1.19 2.51 2.85; C6 0.06 3.93 1.73; O7 0.17 4.80 2.59; Rh(s) -1.34 -0.79 0.10; Rh(s) 1.30 -0.81 0.09; Rh(s) -1.47 1.92 0.08; Rh(s) 1.42 1.84 -0.01; Rh(s) -1.40 4.59 0.03; Rh(s) 1.27 4.49 0.13"}, "run_times": ["a search for a fragment's poses with the learned potential PET-MAD (87 atoms): 579 s on 16 vCPUs (AMD EPYC).", "relaxations with a learned potential, and not DFT (87 atoms): 14 s on one shared H100.", "rev-vdW-DF2 relaxation of a slab, 6 runs (80 to 87 atoms): 67 to 236 s each on 16 vCPUs (AMD EPYC, Intel Xeon).", "rev-vdW-DF2 single point on a slab, with a search for lower electronic states, 4 runs (80 to 87 atoms): 26 to 2,017 s each on 16 vCPUs (AMD EPYC, Intel Xeon).", "r²SCAN+rVV10 single point on a slab, with a search for lower electronic states, 2 runs (80 to 87 atoms): 202 to 309 s each on 16 vCPUs (AMD EPYC, Intel Xeon).", "optB88-vdW single point on a slab, with a search for lower electronic states, 2 runs (80 to 87 atoms): 86 to 98 s each on 16 vCPUs (AMD EPYC, Intel Xeon).", "RPBE single point on a slab, with a search for lower electronic states, 2 runs (80 to 87 atoms): 41 to 102 s each on 16 vCPUs (Intel Xeon).", "rev-vdW-DF2 force constants of an adsorbate by finite differences in the DFT code, 2 runs (87 atoms): 547 to 681 s each on 16 vCPUs (AMD EPYC, Intel Xeon)."]}